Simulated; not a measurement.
{"material": "rutile TiO₂, as a (110) film at −2% biaxial strain", "wanted": "its permittivity, soft modes and gap, as a capacitor's dielectric", "series": ["rutile TiO₂, as a (110) film under biaxial strain: the strain changes", "rutile TiO₂, as a (hkl) film at −2% biaxial strain: the film's plane changes"], "method": "Plane-wave PAW DFT in VASP 6.6.1 (a patched build, r10), at 0 K and without spin, in a neutral periodic cell, Ti₈O₁₆. It has a cutoff of 600 eV, mostly the GW potentials, a correction for Pulay stress, and 16 k-points, moved a quarter of a step off Γ. The learned potential PET-MAD searched for distortions from 33 shaken starts, and PBEsol relaxed its lowest 3 minima and went on from the lowest. Each functional relaxed the atoms and the lattice itself, and went on downhill wherever a vibration at Γ was unstable, alone or with a strain, whose stiffness was taken from the learned potential. So only distortions with this cell's period were tried. The film is a bulk cell with no surfaces, which can stretch and shear out of its plane. Its strain is counted from the stress-free cell's lattice in the same functional, made tetragonal at its own volume, and is positive in tension. Force constants are by central differences: along all 69 directions in PBEsol, and along the soft and polar ones (12 in r²SCAN+rVV10 and 12 in the LDA) in the others, with PBEsol's between the rest. Optical permittivities and Born charges are by perturbation theory, which VASP doesn't have for meta-GGAs. So each permittivity that is labelled r²SCAN+rVV10 has that functional's structure and forces, but PBEsol's optical part and Born charges on that structure. For fields of 1 MV/cm, the atoms are relaxed at fixed strain under the field's forces on their zero-field Born charges, with the symmetry that the field leaves. Gaps are on a finer mesh through Γ. A hybrid's is for the r²SCAN+rVV10 structure, as PBEsol's gap there plus the hybrid's change from it on a coarse mesh. The dielectric-dependent hybrid is PBE0 with its share of exact exchange set to 1 over PBEsol's mean optical permittivity there.", "definitions": "Permittivities are relative and at fixed strain, for one domain with classical ions at 0 K, and have no part from moving walls, hopping defects or carriers. a, b and c are the conventional axes of the ideal rutile structure, as this cell deforms them. Where it shears them, values along a, b and c are along the three perpendicular directions that lie nearest to them. A mean is a third of the trace. A numerical range is for every force constant being 0.1 eV/Å² stiffer or softer, and a permittivity is given as over a value where a direction that carries a dipole is too flat to resolve. The permittivity between two fields is the change in electric displacement over the change in field, each applied to the relaxed cell. An axis's soft mode is the lowest transverse vibration that gives at least a tenth of the ions' permittivity along it, or else the one that gives most. Where several give about a tenth, a slight change in the forces can change which that is. Even with no strain, a film's plane can split equal vibrations, and so their share. A negative frequency is an imaginary one. A polar distortion is one that allows a polarisation which the ions on their ideal sites wouldn't, and may be only a dopant's off-centring. Shifts are from the nearest ideal sites, less the anions' mean shift. Their polarisation has no part from the electrons, and includes that of the atoms that move around a dopant or vacancy, which isn't ferroelectricity. Space groups hold within 0.012 Å, and coordinations are Hoppe's effective ones. A cell's framework is the bonds of the cations on Ti's sites, up to 1.3 times each one's mean length. The cell counts as its phase while it keeps most of the ideal framework's bonds, gains few others, and keeps roughly its shape, so it may be tilted, distorted, or rebuilt around a dopant.", "known_errors": ["Against measurements, where the first method is judged by marks that were set beforehand. In these checks alone, a cell with any polar distortion counts as having a 1/ε of 0, since none of the measured crystals is ferroelectric.", "1/ε of rutile, anatase, SnO₂ and GeO₂ at room temperature, in r²SCAN+rVV10, PBEsol and the LDA: 7 values are off by a mean 27%, 31% and 21%, or with signs −23%, −31% and −19% (mark 20%). That misses.", "1/ε of rutile, titanates and BaZrO₃ under 50 K, in r²SCAN+rVV10, PBEsol and the LDA: 6 values are off by a mean 32%, 49% and 31%, or with signs −27%, −49% and −2.7% (mark 20%). That misses.", "1/ε between undoped oxides or their axes, in r²SCAN+rVV10, PBEsol and the LDA: 20 changes are off by 23%, 24% and 26% of their mean size (mark 50%); the sign is right in 20, 20 and 20 of 20 (mark 80%). That passes. Scored again afterwards, with each polar cell's own permittivity: 20 changes are off by 24%, 26% and 26% of their mean size; the sign is right in 20, 19 and 20 of 20.", "Anatase's soft mode under strain, with no measurement on strained rutile, in r²SCAN+rVV10, PBEsol and the LDA: 3 changes are off by 113%, 121% and 62% of their mean size (mark 50%); the sign is right in 3, 3 and 3 of 3 (mark 100%). That misses.", "SrTiO₃'s permittivity between ±1 MV/cm at room temperature, from a fit that is probably extrapolated, and which of two directions in rutile a field lowers more, in r²SCAN+rVV10, PBEsol and the LDA: 1 value is off by 39%, 54% and 17%, or with signs 39%, 54% and 17% (mark 30%); the sign is right in 1, 1 and 1 of 1 (mark 100%). That misses.", "Undoped oxides' soft modes at room temperature, in r²SCAN+rVV10, PBEsol and the LDA: 11 values are off by a mean 17%, 27% and 15%, or with signs −14%, −27% and −9% (mark 15%). That misses.", "Lattice constants from rutile to RuO₂, IrO₂ and SnO₂, in r²SCAN+rVV10, PBEsol and the LDA: 6 changes are off by 10%, 17% and 16% of their mean size (mark 20%); the sign is right in 6, 6 and 6 of 6 (mark 100%). That passes.", "Undoped oxides' lattice constants at room temperature, in r²SCAN+rVV10, PBEsol and the LDA: 12 values are off by a mean 0.2%, 0.3% and 1.2%, or with signs −0.2%, −0.3% and −1.2% (mark 0.5%). That passes.", "Undoped oxides' optical permittivity, which for the first method is PBEsol's on its structure, in r²SCAN+rVV10, PBEsol and the LDA: 7 values are off by a mean 15%, 16% and 15%, or with signs 15%, 16% and 15% (mark 10%). That misses.", "Undoped oxides' gaps, mostly optical ones, in HSE06, the dielectric-dependent hybrid, r²SCAN+rVV10, PBEsol and the LDA: 18 values are off by a mean 8%, 6%, 29%, 42% and 40%, or with signs −2.6%, 3.0%, −29%, −42% and −40% (mark 10%); 11 changes are off by 38%, 20%, 38%, 48% and 43% of their mean size (mark 50%); the sign is right in 10, 11, 10, 9 and 10 of 11 (mark 80%). That passes.", "Undoped rutile TiO₂ is much too soft here. Its permittivity in r²SCAN+rVV10 is about 270 along a and 440 along c, against a measured 90 and 167 at room temperature, and 115 and 251 at 4 K (Samara and Peercy). So it probably turns polar too readily with strain or dopants. In PBEsol even the stress-free crystal distorts, by its vibration at (½, ½, ¼), which the real one doesn't.", "A ferroelectric cell's permittivity is that of one frozen domain. So a dopant or strain that makes it more polar can lower it here, and yet raise it at room temperature, by bringing the Curie point nearer. No such permittivity has a check against measurements.", "A finer k-mesh moved a soft mode's force constant by up to 0.1 eV/Å² in rutile, anatase and SrTiO₃, which is about 3% of a permittivity of 100, and 30% of one of 1,000. Equivalent axes can differ by as much. Four cases were repeated whole on finer meshes, which moved their gaps by under 1%.", "In the first 63 repeats in Quantum ESPRESSO, with other potentials, PBEsol's 1/ε differed by a median 3%. Soft crystals differed more: KTaO₃'s permittivity was about 330 here and 2,500 there, and BaO's 109 and 75.", "The learned potential slightly favours polar forms. Of the first 135 cells that were searched again from another seed, two ended lower, by 1 and 4 meV per formula unit. "], "doubts": ["Some of these results are doubtful; see the notes after them."], "static_permittivity_normal_to_the_film": {"r²SCAN+rVV10": 122, "PBEsol": 102, "LDA": 132}, "static_permittivity_along_a_b_c": {"r²SCAN+rVV10": [91.0, 91.0, 137], "PBEsol": [83.3, 83.3, 163], "LDA": [95.1, 95.1, 141]}, "mean_static_permittivity": {"r²SCAN+rVV10": 106, "PBEsol": 110, "LDA": 110}, "principal_static_permittivities": {"r²SCAN+rVV10": [59.9, 122, 137], "PBEsol": [64.2, 102, 163], "LDA": [58.1, 132, 141]}, "optical_permittivity_along_a_b_c": {"PBEsol on the r²SCAN+rVV10 structure": [7.09, 7.09, 8.49], "PBEsol": [6.97, 6.97, 8.43], "LDA": [7.2, 7.2, 8.57]}, "normal to the film": {"static_permittivity's_numerical_range": {"r²SCAN+rVV10": [117, 128], "PBEsol": [98.7, 107], "LDA": [126, 138]}, "permittivity_between_fields_of_±1_MV_per_cm": {"r²SCAN+rVV10": 328, "PBEsol": 114, "LDA": 295}, "polarisation_gained_in_each_field_uC_per_cm2": {"r²SCAN+rVV10": [28.95, 28.95], "PBEsol": [10.02, 10.02], "LDA": [26.06, 26.06]}, "energy_stored_in_each_field_J_per_cm3": {"r²SCAN+rVV10": [18.54, 18.54], "PBEsol": [5.28, 5.28], "LDA": [14.4, 14.4]}}, "soft_mode_along_a_b_c_per_cm": {"r²SCAN+rVV10": [108, 108, 109], "PBEsol": [110, 110, 101], "LDA": [109, 109, 107]}, "its_share_of_the_ions'_permittivity": {"r²SCAN+rVV10": [0.26, 0.26, 0.39], "PBEsol": [0.24, 0.24, 0.44], "LDA": [0.19, 0.19, 0.41]}, "the_cell's_lowest_and_highest_optical_vibration_per_cm": {"PBEsol": [46, 835]}, "gap_eV": {"r²SCAN+rVV10": 2.3, "PBEsol": 1.95, "LDA": 1.9, "HSE06": 3.5, "dielectric-dependent hybrid": 3.14}, "dielectric-dependent_hybrid's_share_of_exact_exchange": 0.132, "space_group": {"r²SCAN+rVV10": "Imma", "PBEsol": "Imma", "LDA": "Imma"}, "a_b_c_A": {"r²SCAN+rVV10": [4.567, 4.567, 2.892], "PBEsol": [4.58, 4.58, 2.88], "LDA": [4.532, 4.532, 2.861]}, "angles_deg": {"r²SCAN+rVV10": [90.0, 90.0, 88.1], "PBEsol": [90.0, 90.0, 88.0], "LDA": [90.0, 90.0, 88.2]}, "volume_per_formula_unit_A3": {"r²SCAN+rVV10": 30.13, "PBEsol": 30.19, "LDA": 29.36}, "mean_polar_shift_of_Ti_along_a_b_c_A": {"r²SCAN+rVV10": [0.0, 0.0, 0.0], "PBEsol": [0.0, 0.0, 0.0], "LDA": [0.0, 0.0, 0.0]}, "as_a_film": {"normal_along_a_b_c": [0.71, 0.71, 0.0], "mean_stress_in_the_plane_GPa": {"r²SCAN+rVV10": -13.3, "PBEsol": -12.1, "LDA": -13.7}, "energy_over_the_stress-free_cell_meV_per_formula_unit": {"r²SCAN+rVV10": 50.3, "PBEsol": 45.7, "LDA": 50.5}}, "what_explains_them_in_r²SCAN+rVV10": {"by_element": {"Ti": {"mean_bond_A": 1.928, "shortest_bond_A": 1.866, "coordination": 5.8, "largest_shift_A": 0.14, "mean_PBEsol_born_charge_along_a_b_c_e": [6.08, 6.08, 7.45]}, "O": {"largest_shift_A": 0.03, "mean_PBEsol_born_charge_along_a_b_c_e": [-3.04, -3.04, -3.73]}}, "framework's_bonds": {"ideal": 48, "lost": 0, "new": 0}, "valence_edge": {"over_the_mean_potential_at_the_oxygen_cores_eV": 122.79, "elements'_shares": {"O": 0.96}}, "conduction_edge": {"over_the_mean_potential_at_the_oxygen_cores_eV": 125.1, "elements'_shares": {"Ti": 0.95, "O": 0.05}}}, "changes": {"from": "rutile TiO₂, as a (110) film at 0% biaxial strain", "1000 over the static permittivity normal to the film": {"r²SCAN+rVV10": 4.5, "PBEsol": 6.4, "LDA": 2.5, "methods_agree_on_the_sign": "yes"}, "1000 over the mean static permittivity": {"r²SCAN+rVV10": 6.3, "PBEsol": 7.1, "LDA": 5.0, "methods_agree_on_the_sign": "yes"}, "the permittivity between fields of ±1 MV/cm normal to the film": {"r²SCAN+rVV10": 135.0, "PBEsol": -111.0, "LDA": 132.0, "methods_agree_on_the_sign": "no"}, "the gap, in eV": {"r²SCAN+rVV10": 0.09, "PBEsol": 0.08, "LDA": 0.06, "HSE06": 0.1, "dielectric-dependent hybrid": 0.14, "methods_agree_on_the_sign": "yes"}}, "a_further_search": "A search three times as long as the first, from another seed, ended no more than 0.5 meV per formula unit lower in PBEsol.", "r²SCAN+rVV10_structure": {"cell_A": [[4.64, 4.64, 0.0], [4.492, -4.492, 0.0], [-4.566, -0.074, -5.783]], "fractional_positions": {"Ti": "0.3750 0.8750 0.7500; 0.1468 0.6250 0.2500; 0.8750 0.3750 0.7500; 0.2332 0.2500 0.5000; 0.6032 0.1250 0.2500; 0.9831 0.0000 0.0000; 0.7669 0.7500 0.5000; 0.5168 0.5000 0.0000", "O": "0.3750 0.1786 0.7500; 0.3750 0.5714 0.7500; 0.0551 0.7493 0.4987; 0.4501 0.7512 0.5024; 0.1248 0.3215 0.2500; 0.1248 0.9285 0.2500; 0.1978 0.4988 0.9976; 0.8750 0.0714 0.7500; 0.8750 0.6786 0.7500; 0.5522 0.2512 0.5024; 0.9436 0.2493 0.4987; 0.6252 0.4285 0.2500; 0.2999 0.9988 0.9976; 0.6949 0.0007 0.0013; 0.6252 0.8215 0.2500; 0.8064 0.5007 0.0013"}}, "notes_on_the_results": {"doubts": ["In r²SCAN+rVV10 and the LDA a field of 1 MV/cm polarises it over 50% more than its static permittivity would, so it's probably driven into or near another form, and may not come back."]}, "run_times": ["a search with the learned potential PET-MAD, 3 runs (24 atoms): 54 to 196 s each on 16 vCPUs (AMD EPYC, Intel Xeon).", "PBEsol relaxation in VASP, 10 runs (24 atoms): 172 to 577 s each on 16 vCPUs (AMD EPYC, Intel Xeon).", "PBEsol forces on displaced atoms in VASP, 11 runs (24 atoms): 512 to 992 s each on 16 vCPUs (AMD EPYC, Intel Xeon).", "r²SCAN+rVV10 relaxation in VASP, 3 runs (24 atoms): 922 to 1,492 s each on 16 vCPUs (AMD EPYC).", "PBEsol permittivity and Born charges by perturbation theory in VASP, 3 runs (24 atoms): 1,023 to 1,226 s each on 16 vCPUs (AMD EPYC).", "r²SCAN+rVV10 forces on displaced atoms in VASP, 6 runs (24 atoms): 519 to 1,148 s each on 16 vCPUs (AMD EPYC, Intel Xeon).", "r²SCAN+rVV10 relaxation under constant forces in VASP, 5 runs (24 atoms): 388 to 1,629 s each on 16 vCPUs (AMD EPYC, Intel Xeon).", "r²SCAN+rVV10 levels on a fine mesh in VASP (24 atoms): 403 s on 16 vCPUs (Intel Xeon).", "PBEsol relaxation under constant forces in VASP (24 atoms): 318 s on 16 vCPUs (Intel Xeon).", "PBEsol levels on a fine mesh in VASP, 3 runs (24 atoms): 181 to 328 s each on 16 vCPUs (AMD EPYC).", "LDA relaxation in VASP, 2 runs (24 atoms): 389 to 877 s each on 16 vCPUs (AMD EPYC).", "LDA forces on displaced atoms in VASP, 2 runs (24 atoms): 286 to 723 s each on 16 vCPUs (AMD EPYC, Intel Xeon).", "LDA permittivity and Born charges by perturbation theory in VASP (24 atoms): 1,272 s on 16 vCPUs (AMD EPYC).", "LDA relaxation under constant forces in VASP (24 atoms): 743 s on 16 vCPUs (AMD EPYC).", "LDA levels on a fine mesh in VASP (24 atoms): 304 s on 16 vCPUs (AMD EPYC).", "HSE06 single point in VASP, 2 runs (24 atoms): 418 to 667 s each on 32 vCPUs (AMD EPYC, Intel Xeon).", "dielectric-dependent hybrid single point in VASP (24 atoms): 436 s on 32 vCPUs (AMD EPYC)."]}